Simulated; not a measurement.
{"formula": "Hg3ZnS4", "space_group": "P-43m", "property": "point defect", "of": {"defect": "La on Hg's site"}, "method": {"name": "DD-RSH-CAM supercell at one k-point, with the atoms held where r²SCAN+rVV10 left them after a search in PBEsol, and corrected for its size", "program": "VASP 6.6.1, with our DFT code for the band gap and the permittivities, and pydefect 0.10.1 for the correction", "known_error": "Seventeen donors' levels were 0.19 eV from measured ones on average, but the six deeper than 0.1 eV were 0.4 off and the worst 1.7."}, "notes": ["Those differ slightly, which adds to the error of any difference between the runs, and can by itself fail a check.", "Charges from +1 to −1 were calculated, in a supercell of 48 atoms whose images lie 10.0 Å apart. There, at one mean-value k-point, away from Γ, VASP relaxed eleven defect structures with PBEsol, and then, with r²SCAN+rVV10, the best at each charge that the defect held. A relaxation stops, often at its first step in the second functional, once it is predicted to gain under 4 meV more in the first or 8 meV in the second, and that gain is counted. One that runs out of steps may have up to 50 meV left. The size correction (after Kumagai and Oba) uses a static permittivity of 18.5, from our DFT code's perturbation theory with r²SCAN. That functional gives this crystal a direct gap of only 0.44 eV, so the permittivity is a rough one, from a coarse k-mesh that avoids the points of high symmetry.", "VASP then ran DD-RSH-CAM on two of the defect's structures and on the perfect cell, with the atoms held. Those are the states that were stable in r²SCAN or might become so, with any other spin that lay lowest in PBEsol but that neither of the two could hold, and the hybrid hasn't tested any other charge. The valence-band top is the perfect cell's highest level, moved by r²SCAN's step from its k-point to the true top, and the gap of 1.3 eV is DD-RSH-CAM's by our DFT code. These values leave out spin–orbit coupling, which narrows the ground state's gap by 0.04 eV. DD-RSH-CAM's share of exact exchange falls from 100% at short range to 12% at long range, which is the inverse of the crystal's electronic permittivity, and is half way between at 0.4 Å.", "Only the nearest neighbours are listed, so longer bonds may be left out.", "A shallow level's depth isn't the hybrid's own, since the model takes its mass and permittivity from the study in r²SCAN."], "caution": "Some of these results are doubtful; see the notes after them.", "values": {"host_band_gap_eV": 1.28, "stable_charges": [1, 0], "transition_levels": [{"charges": "+1/0", "above_valence_band_eV": 1.28, "below_conduction_band_eV": 0.0, "kind": "shallow donor"}]}, "structure": {"cell": {"a": 5.757}, "sites": [["Hg", "3c", 0, 0.5, 0.5], ["Zn", "1a", 0, 0, 0], ["S", "4e", 0.2343, 0.2343, 0.2343]], "relaxed_in": "r²SCAN+rVV10", "starting_structure": "a calculated one from the Alexandria database"}, "ground_state": {"method": "r²SCAN+rVV10", "program": "our DFT code", "energy_above_hull_meV_per_atom": 42, "magnetic_order": "none"}, "notes_on_the_results": {"notes": ["As the Fermi level rises through the gap, the defect's charge goes from +1 to 0. (+1/0) is shallow: no deeper state of its electron was found, and a hydrogen-like model with a calculated band mass of 0.085 free-electron masses binds it by under 0.01 eV. No negative state was found to be stable in the gap.", "Counting from the valence-band top, the study from r²SCAN+rVV10's energies, in HSE06's gap of 1.0 eV, has (+1/0) shallow, under 0.01 eV from the conduction-band bottom by a hydrogen-like model.", "At a charge of +1, it has 4 S at 2.74 Å, where Hg had 4 S at 2.55 Å.", "Where La has a partly filled d or f shell, its levels are less sure, since its structures and spins come from semilocal functionals, and a hybrid too can misplace such a shell. At a charge of −1 the extra electrons spread widely from each of the search's usual starting structures that settled in PBEsol, whose conduction band lies too low. So four distorted starting structures were relaxed again at a k-point where that band lies 0.30 eV higher. The lowest structure that kept those electrons localised was relaxed in r²SCAN+rVV10 at the usual k-point, and kept them there too.", "The remaining notes are on the crystal's structure and ground state.", "In r²SCAN+rVV10, a gap as narrow as this crystal's is often half the real one, or less."]}, "run_times": {"this_property": ["Our DFT code, r²SCAN DFPT permittivity and Born charges with their ground state (8 atoms, 256 k-points, further k-points of its own for the field's response): 1.7 min on 4 vCPUs (AMD EPYC 7R13).", "Our DFT code, RPA@r²SCAN dielectric matrix at one q-point with its ground state (8 atoms, 4 k-points, 796 empty bands, 150 eV screening cutoff): 12 s on 16 vCPUs (AMD EPYC).", "Our DFT code, DD-RSH-CAM single point (8 atoms, 5×5×5 k-mesh): 31 s on 16 vCPUs (AMD EPYC).", "Our DFT code, DD-RSH-CAM's screened stand-in single point with band energies (8 atoms, 5×5×5 k-mesh, bands at 2 k-points): 64 s on 16 vCPUs (AMD EPYC).", "Our DFT code, r²SCAN single point, 2 runs (8 atoms): 4 s (54 k-points) and 6 s (256 k-points) on 4 vCPUs (AMD EPYC).", "Our DFT code, r²SCAN single point with band energies, 3 runs (8 atoms): from 5 s (128 k-points, bands at 2 k-points) to 12 s (128 k-points, bands at 48 k-points) on 4 vCPUs (AMD EPYC), summing to 25 s.", "Our DFT code, HSE06 single point with band energies (8 atoms, 5×5×5 k-mesh, bands at 2 k-points): 45 s on 16 vCPUs (AMD EPYC).", "Our DFT code, r²SCAN DFPT permittivity and Born charges with their ground state (8 atoms, 54 k-points): 1.7 min on 4 vCPUs (AMD EPYC).", "Our DFT code, r²SCAN DFPT Γ-point phonons with their ground state (8 atoms, 54 k-points): 9.4 min on 4 vCPUs (AMD EPYC).", "pydefect, finite-size charge corrections, 14 runs: 2 to 3 s each on 4 vCPUs (AMD EPYC), summing to 29 s.", "Its runs, timed or not, include those on the perfect crystal, and the semilocal search for the defect's structures."]}}